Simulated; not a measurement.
{"formula": "NbVW4Mo2", "space_group": "P-4m2", "property": "orbital make-up of the electronic states", "method": {"name": "r²SCAN, with Löwdin's projections of the states", "program": "our DFT code", "known_error": "In our tests on 61 crystals, our DFT code and VASP agreed within 0.05 eV on a centre and 1 point on a share nine times in ten, but another choice of orbitals often changes a share by 10 to 60% of itself, and typically moves a centre by 0.1 eV, or by 0.3 for an early metal's d and 0.7 for a metal's p."}, "notes": ["Our DFT code projects the states on free atoms' orbitals, made orthogonal by Löwdin's method, and our own script averages over energy, so counts and shares are approximate.", "A shell's centre is the mean energy of the middle 80% of its filled states, over all its element's atoms, and its marks are the means around their 10% and 90% points. Its count includes its share of the bonds, so a formally empty shell has one too.", "Energies are from the Fermi level, and states are counted down to −17 eV. A shell may have gaps between its marks, so its centre is a mean and needn't be a level. Weight in a distant band can pull a mark far out, and the centre too.", "Densities of states are of both spins, and are converged to about 5%, except beside narrow peaks and in dips. Those at the Fermi level are averaged over about 0.1 eV, so beside a steep edge they take in its tail.", "The rest of the states lies in shells that aren't named, such as most elements' outer s, or in no orbital, as between the atoms. Most metals' empty p shells aren't projected on, so their neighbours' counts and shares take in part of that weight.", "These states are calculated without spin–orbit coupling, which would split W 5d."], "structure": {"cell": {"a": 4.461, "c": 6.322}, "sites": [["Nb", "1a", 0, 0, 0], ["V", "1c", 0.5, 0.5, 0.5], ["W", "1b", 0.5, 0.5, 0], ["W", "1d", 0, 0, 0.5], ["W", "2g", 0, 0.5, 0.2547], ["Mo", "2g", 0, 0.5, 0.7458]], "relaxed_in": "r²SCAN", "starting_structure": "a calculated one from the Open Quantum Materials Database"}, "values": {"filled_shells": {"Nb 4d": {"electrons_per_atom": 4.2, "centre_eV": -2.55, "lower_mark_eV": -4.8, "upper_mark_eV": -0.8}, "V 3d": {"electrons_per_atom": 3.8, "centre_eV": -1.76, "lower_mark_eV": -4.0, "upper_mark_eV": -0.6}, "W 5d": {"electrons_per_atom": 4.9, "centre_eV": -2.65, "lower_mark_eV": -4.5, "upper_mark_eV": -0.9}, "Mo 4d": {"electrons_per_atom": 5.3, "centre_eV": -2.55, "lower_mark_eV": -4.6, "upper_mark_eV": -0.9}}, "states_at_the_fermi_level_per_eV_per_atom": 0.42, "mean_states_per_eV_per_atom_in_ranges_from_the_fermi_level": {"−1.5 to 0 eV": 1.02, "−0.3 to 0 eV": 0.44, "0 to 0.3 eV": 0.39, "0 to 1.5 eV": 0.59}, "shares_at_the_fermi_level_percent": {"W 5d": 36, "Mo 4d": 23, "V 3d": 12, "Nb 4d": 8, "the rest": 20}, "states_at_the_fermi_level_per_eV_per_atom_of_its_element": {"Nb 4d": 0.25, "V 3d": 0.41, "W 5d": 0.3, "Mo 4d": 0.38}}, "ground_state": {"method": "r²SCAN", "program": "our DFT code", "energy_above_hull_meV_per_atom": 19, "magnetic_order": "none"}, "notes_on_the_results": {"notes": ["Within 1.5 eV of the Fermi level the density of states, per eV and atom and averaged over about 0.1 eV, is highest (1.66) at −1.30 eV. It stays above half of that from −2.98 to −0.63 eV, which reaches beyond those 1.5 eV. Within 1.5 eV of the Fermi level it is lowest (0.38) at +0.30 eV."]}, "run_times": {"this_property": ["Our DFT code, r²SCAN single point with density of states (8 atoms, 384 k-points, 2,475-point k-mesh for the density of states): 26 s on 16 vCPUs (AMD EPYC)."]}}